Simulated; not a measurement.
{"formula": "CrSnS2", "space_group": "Cm", "property": "relaxed structure and formation energy", "method": {"name": "r²SCAN+rVV10", "program": "dft", "known_error": "On layered crystals in our tests, it missed measured formation enthalpies by 0.08 eV per atom and volumes by 1.9% on average. Its competing phases and elements may have used any of our builds. Put on one zero, their energies agreed within 0.13 meV per atom in nine of ten, but about one magnetic run in fifty ended in another state."}, "notes": ["A learned potential took the relaxation's first steps, and DFT finished it. No distortion of lower symmetry was looked for, except any that an order of spins or orbitals brings, so the crystal may be unstable against one.", "The values with spin–orbit coupling rest on a further run, with no atom moved and the spins started along c. All the others leave it out.", "The hull is built from a list of measured and predicted phases of these elements, in the same method. Most of those were relaxed by a learned potential and then loosely by DFT, which in a few left the potential's cell as it was.", "In our tests the cohesive energies of 22 transition metals missed by 0.4 eV per atom on average, and a compound carries its elements' errors in proportion.", "The states at the Fermi level are averaged over about 0.1 eV.", "A label such as S1 counts that element's sites, in the structure's order.", "Without a U, r²SCAN+rVV10 can turn an insulating sulfide or selenide with moments into a metal, as r²SCAN did GaV₄S₈ in our tests, though most such metals had no gap in HSE06 either.", "r²SCAN+rVV10 can give a metal moments that are too large, or that the real one lacks, and can choose the wrong order."], "caution": "Some of these results are doubtful; see the notes after them.", "values": {"formation_energy_eV_per_atom": -0.733, "energy_above_hull_meV_per_atom": 59, "cohesive_energy_eV_per_atom": 4.07, "band_gap_eV": 0.0, "states_at_fermi_level_per_eV_per_atom": 0.26, "unenhanced_sommerfeld_coefficient_mJ_per_K2_per_mol_of_atoms": 0.62, "density_g_per_cm3": 4.84, "volume_Å3_per_atom": 20.16, "magnetic_order": "antiferromagnetic", "kind_of_order_is_decided_in_this_method": true, "net_moment_μB_per_formula_unit": 0.0, "formation_energy_with_spin_orbit_eV_per_atom": -0.73, "band_gap_with_spin_orbit_eV": 0.0, "states_at_fermi_level_with_spin_orbit_per_eV_per_atom": 0.26, "dimensions_of_bonding": 2, "is_polar": true, "nearest_neighbours_Å": {"Cr–S": 2.37, "Sn–S": 2.63}, "neighbours": {"Cr": "6 S (1 at 2.37 and 5 at 2.38 Å) [CrS₆ octahedron]", "Sn": "3 S (1 at 2.63 and 2 at 3.18 Å) and 6 Sn (4 at 3.41 and 2 at 3.45 Å)", "S1": "3 Cr at 2.38 Å and 1 Sn at 2.63 Å", "S2": "3 Cr (1 at 2.37 and 2 at 2.38 Å) and 2 Sn at 3.18 Å"}, "shortest_distances_of_other_pairs_Å": {"Cr–Cr": 3.41}, "lowest_mixture_of_other_formulas": [{"formula": "Cr2S3", "space_group": "R-3", "share_of_atoms": 0.625, "formation_energy_eV_per_atom": -1.059, "structure_is_from": "the Materials Project"}, {"formula": "SnS", "space_group": "Pnma", "share_of_atoms": 0.25, "formation_energy_eV_per_atom": -0.522, "structure_is_from": "the Materials Project"}, {"formula": "Sn", "share_of_atoms": 0.125}], "energy_above_that_mixture_meV_per_atom": 59}, "structure": {"cell": {"a": 5.873, "b": 3.452, "c": 8.005, "beta": 96.5}, "sites": [["Cr", "2a", 0, 0, 0], ["Sn", "2a", 0.2603, 0, 0.5018], ["S", "2a", 0.3103, 0, 0.8327], ["S", "2a", 0.6916, 0, 0.1666]], "relaxed_in": "r²SCAN+rVV10", "before_relaxation": {"source": "a calculated one from the Alexandria database", "space_group": "Cm", "cell": {"a": 5.982, "b": 3.446, "c": 8.105, "beta": 96.06}, "sites": [["Cr", "2a", 0, 0, 0], ["Sn", "2a", 0.2606, 0, 0.5045], ["S", "2a", 0.3099, 0, 0.8362], ["S", "2a", 0.6916, 0, 0.1603]]}}, "notes_on_the_results": {"notes": ["Through its 6 S, Cr shares edges with 6 Cr and 1 Sn, and corners with 7 Sn. Through its 3 S, Sn shares an edge with 1 Cr, and corners with 7 Cr and 2 Sn (Sn–S–Sn 66°).", "The strongest bonds, judged by their lengths, form layers, and the shortest contact between those is Sn–S at 3.18 Å. The longer bonds between the layers would make it count as three-dimensional if all were about 0.1 Å shorter, so calling it layered says little about how firmly the layers hold.", "The formation energy is relative to antiferromagnetic bcc Cr, grey Sn and orthorhombic S₈.", "Another structure of this formula, one from Alexandria in space group R-3m, lies 25 meV per atom below the crystal. That structure has a formation energy of −0.759 eV per atom and 20.5 Å³ per atom, and is listed with 4 atoms in its primitive cell. On its own mesh of k-points, that structure's gap is zero in r²SCAN+rVV10 (a full calculation may find another magnetic order, and a gap that differs by about 1 eV).", "In its magnetic order, a distortion shifts atoms by up to 0.04 Å, which is averaged out in the structure that is given."]}, "run_times": {"relaxation_and_ground_state": ["The learned potential PET-OMat, first guess at the structure, which DFT may not use (4 atoms): 7 s on 4 vCPUs (AMD EPYC).", "r²SCAN+rVV10 single point, 3 runs (4 atoms): from 8 s (576 k-points, light settings) to 26 s (576 k-points, spin-polarised, light settings) on 4 vCPUs, summing to 43 s.", "r²SCAN+rVV10 single point, 10 runs (spin-polarised, light settings): from 9 s (8 atoms, 288 k-points) to 24 s (16 atoms, 144 k-points) on 16 vCPUs (Intel Xeon), summing to 2.8 min.", "r²SCAN+rVV10 relaxation, 8 runs (spin-polarised): from 19 s (4 atoms, 484 k-points, 7 steps) to 2.7 min (16 atoms, 800 k-points, 5 steps) on 16 vCPUs (Intel Xeon), summing to 13 min.", "r²SCAN+rVV10 single point with band energies (16 atoms, 800 k-points, bands at 222 k-points, spin-polarised): 3.7 min on 16 vCPUs (Intel Xeon).", "r²SCAN+rVV10 single point with density of states (16 atoms, 70 k-points, 560-point k-mesh for the density of states, spin-polarised): 53 s on 16 vCPUs (Intel Xeon).", "r²SCAN+rVV10+SOC single point with density of states (16 atoms, 70 k-points, 560-point k-mesh for the density of states): 3.1 min on 16 vCPUs (Intel Xeon).", "Together these used 6.3 vCPU-hours."]}}